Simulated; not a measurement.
{"formula": "CaCu4Al8", "space_group": "I4/mmm", "property": "relaxed structure and formation energy", "method": {"name": "r²SCAN", "program": "dft", "known_error": "On alloys and other crystals with few anions or none in our tests, it missed measured formation enthalpies by 0.05 eV per atom and volumes by 1.5% on average."}, "notes": ["A learned potential took the relaxation's first steps, and DFT finished it. No distortion of lower symmetry was looked for, except any that an order of spins or orbitals brings, so the crystal may be unstable against one.", "The hull is built from a list of measured and predicted phases of these elements, in the same method. Most of those were relaxed by a learned potential and then loosely by DFT, which in a few left the potential's cell as it was.", "In our tests the cohesive energies of 22 transition metals missed by 0.4 eV per atom on average, and a compound carries its elements' errors in proportion.", "The states at the Fermi level are averaged over about 0.1 eV.", "A label such as Al1 counts that element's sites, in the structure's order.", "The formation energy is relative to fcc Ca, fcc Cu and fcc Al.", "Our list of phases has no other structure of this formula, so none was compared."], "structure": {"cell": {"a": 8.769, "c": 5.106}, "sites": [["Ca", "2a", 0, 0, 0], ["Cu", "8f", 0.25, 0.25, 0.25], ["Al", "8i", 0.348, 0, 0], ["Al", "8j", 0.2789, 0.5, 0]], "relaxed_in": "r²SCAN", "before_relaxation": {"source": "a calculated one from the Materials Project", "space_group": "I4/mmm", "cell": {"a": 8.766, "c": 5.099}, "sites": [["Ca", "2a", 0, 0, 0], ["Cu", "8f", 0.25, 0.25, 0.25], ["Al", "8i", 0.3484, 0, 0], ["Al", "8j", 0.279, 0.5, 0]]}}, "values": {"formation_energy_eV_per_atom": -0.288, "energy_above_hull_meV_per_atom": 0, "cohesive_energy_eV_per_atom": 3.86, "band_gap_eV": 0.0, "states_at_fermi_level_per_eV_per_atom": 0.2, "unenhanced_sommerfeld_coefficient_mJ_per_K2_per_mol_of_atoms": 0.47, "density_g_per_cm3": 4.32, "volume_Å3_per_atom": 15.1, "magnetic_order": "none", "dimensions_of_bonding": 3, "is_polar": false, "nearest_neighbours_Å": {"Cu–Al": 2.55, "Al–Al": 2.67, "Ca–Al": 3.05}, "neighbours": {"Ca": "12 Al (4 at 3.05 and 8 at 3.21 Å) and 8 Cu at 3.35 Å", "Cu": "8 Al (4 at 2.55 and 4 at 2.68 Å), 2 Cu at 2.55 Å and 2 Ca at 3.35 Å [icosahedron]", "Al1": "9 Al (5 at 2.67 to 2.79 and 4 at 3.17 Å), 4 Cu at 2.68 Å and 1 Ca at 3.05 Å", "Al2": "4 Cu at 2.55 Å, 6 Al (2 at 2.74, 2 at 2.78 and 2 at 2.79 Å) and 2 Ca at 3.21 Å [distorted icosahedron]"}, "lowest_mixture_of_other_formulas": [{"formula": "CaCu2Al5", "space_group": "Immm", "share_of_atoms": 0.538, "formation_energy_eV_per_atom": -0.323, "structure_is_from": "Alexandria"}, {"formula": "CuAl2", "space_group": "Fm-3m", "share_of_atoms": 0.346, "formation_energy_eV_per_atom": -0.211, "structure_is_from": "the Materials Project"}, {"formula": "CaCu6Al5", "space_group": "Fddd", "share_of_atoms": 0.115, "formation_energy_eV_per_atom": -0.342, "structure_is_by_analogy": true}], "energy_above_that_mixture_meV_per_atom": -2}, "notes_on_the_results": {"notes": ["The relaxed crystal is itself among the listed phases, one from the Materials Project, and the Materials Project or the COD lists a sample in its space group.", "No lower state came from starting with parallel spins."]}, "run_times": {"relaxation_and_ground_state": ["r²SCAN single point, 5 runs (13 atoms): from 4 s (160 k-points, light settings) to 14 s (160 k-points, spin-polarised, light settings) on 4 vCPUs (AMD EPYC), summing to 45 s.", "r²SCAN relaxation (13 atoms, 180 k-points, 4 steps): 9 s on 16 vCPUs (AMD EPYC).", "r²SCAN single point with band energies (13 atoms, 256 k-points, bands at 140 k-points): 13 s on 16 vCPUs (AMD EPYC).", "Together these used 8.9 vCPU-minutes."]}}